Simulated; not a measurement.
{"formula": "CuCd(SeO3)2", "space_group": "P2_1/c", "property": "magnetic ground state among collinear orders", "method": {"name": "r²SCAN+U (U = 3 eV on Cu)", "program": "dft", "known_error": "It can choose the wrong order, or give one to a crystal that really has none, and on three antiferromagnets of divalent Cu in our tests, r²SCAN with a U made the strongest coupling 1.3 to 1.9 times the measured one. Its competing phases and elements may have used any of our builds. Put on one zero, their energies agreed within 0.13 meV per atom in nine of ten, but about one magnetic run in fifty ended in another state."}, "notes": ["The moments are spins alone, and a site's is that within a sphere whose radius is about 0.4 of its atom's shortest bond.", "A label such as O1 counts that element's sites, in the structure's order.", "In our tests on ten oxides and oxychlorides of divalent Cu, the gap in r²SCAN with a U missed measured ones by 0.4 eV on average, and was from 1.0 too narrow to 0.4 too wide."], "caution": "Some of these results are doubtful; see the notes after them.", "values": {"magnetic_order": "ferromagnetic", "kind_of_order_is_decided_in_this_method": false, "net_moment_μB_per_formula_unit": 1.0, "magnetisation_T": 0.082, "site_moments_μB": {"Cu": 0.71, "O1": 0.07, "O3": 0.07, "O4": 0.06, "O5": 0.06}, "list_of_orders": [{"order": "spins opposed in none of the Cu–Cu pairs at 3.28 Å and 1/3 at 5.06 Å", "energy_meV_per_magnetic_atom": -0.8}, {"order": "spins opposed in all of the Cu–Cu pairs at 3.28 Å and 1/3 at 5.06 Å", "energy_meV_per_magnetic_atom": -0.4}, {"order": "parallel spins", "energy_meV_per_magnetic_atom": 0}, {"order": "spins opposed in none of the Cu–Cu pairs at 3.28 Å and 2/3 at 5.06 Å", "energy_meV_per_magnetic_atom": 0.4}]}, "structure": {"cell": {"a": 7.512, "b": 10.457, "c": 7.289, "beta": 93.83}, "sites": [["Cu", "4e", 0.183, 0.0818, 0.4744], ["Cd", "4e", 0.2407, 0.0473, 0.0168], ["Se", "4e", 0.0659, 0.7216, 0.748], ["Se", "4e", 0.4447, 0.6045, 0.1967], ["O", "4e", 0.0429, 0.6232, 0.9317], ["O", "4e", 0.0429, 0.6136, 0.5723], ["O", "4e", 0.1404, 0.2068, 0.2715], ["O", "4e", 0.2853, 0.0134, 0.711], ["O", "4e", 0.3679, 0.0112, 0.3306], ["O", "4e", 0.4812, 0.634, 0.4237]], "relaxed_in": "r²SCAN+U (U = 3 eV on Cu)", "starting_structure": "a measured one from the Crystallography Open Database"}, "ground_state": {"method": "r²SCAN+U", "program": "dft", "energy_above_hull_meV_per_atom": 0}, "notes_on_the_results": {"notes": ["By their coarse meshes of k-points, the list's energies can be several meV off.", "The magnetic order is undecided, since the lowest states are too close to rank with confidence. One of them has opposed spins and no net moment, and the values are for another.", "No state is clearly lower than this one, of those found from 15 collinear starts. The list's distances and energies, per Cu, are from rougher runs with fewer k-points, on the structure relaxed from parallel spins. With the full k-points, and relaxed only where that promised a gain, the best other state lies 0.8 meV per Cu lower. That is so slight that parallel spins are shown by convention. The gap depends on the order: in r²SCAN+U and on the same k-points, another state, with opposed spins and no net moment, has a gap that is 0.10 eV wider. The list leaves out further states, from +0.4 up.", "The electrons with a U may settle in several states, and this is the lowest that a search found in this cell."]}}